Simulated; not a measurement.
{"material": "amorphous Hf₇₄Si₁₈Mg₈ oxide", "nominal_atomic_percent": {"Hf": 25.34, "Mg": 2.74, "O": 65.75, "Si": 6.16}, "how_its_cells_were_made": "The learned potential PET-MAD-S 1.6 cooled 6 melts of about 99 atoms (starting temperature 4100 to 4500 K) at 90 to 99 K/ps, with its pressure corrected to DFT's, to 45% of their starting temperature, and then to 300 K in a few ps. VASP, in r²SCAN+rVV10 without spin, then relaxed each glass's atoms and volume at 0 K. Springs kept the hot anions from pairing. So fast a quench leaves more disorder than a real glass has, and the composition may really crystallise or unmix.", "cell": "Number 6 of 6. One cell's values scatter about the glass's.", "atoms_in_the_cell": {"Hf": 25, "Mg": 2, "O": 66, "Si": 7}, "structure": {"method": "A learned potential's quench, last relaxed in r²SCAN+rVV10 by our DFT code.", "cubic_cell_side_angstrom": 10.93, "positions_angstrom": {"Hf": [[10.59, 6.45, 10.06], [0.25, 0.48, 3.86], [6.6, 7.78, 2.29], [4.09, 5.1, 6.29], [9.34, 1.98, 0.77], [8.19, 1.01, 8.16], [2.81, 0.86, 0.84], [2.36, 5.5, 3.36], [3.08, 7.84, 0.76], [4.97, 5.33, 0.49], [10.42, 7.38, 3.19], [2.8, 2.4, 3.65], [8.67, 10.17, 2.13], [3.17, 10.44, 6.18], [5.07, 2.04, 6.73], [5.35, 10.25, 9.26], [9.09, 6.4, 6.85], [9.16, 9.47, 5.49], [6.78, 3.88, 2.54], [7.31, 3.96, 9.4], [2.53, 3.68, 9.05], [0.66, 9.39, 7.65], [10.71, 3.03, 6.17], [0.69, 1.16, 9.09], [7.73, 3.69, 5.89]], "Mg": [[5.9, 0.6, 1.56], [8.49, 9.11, 8.56]], "O": [[9.84, 8.38, 9.9], [6.44, 3.78, 0.32], [6.85, 1.89, 3.1], [9.85, 8.43, 7.15], [2.01, 8.83, 6.43], [6.51, 2.38, 8.27], [1.41, 5.38, 9.85], [4.54, 10.88, 0.03], [9.07, 2.26, 4.68], [1.56, 7.94, 3.0], [5.02, 4.68, 2.42], [3.83, 4.23, 10.34], [3.75, 3.3, 7.53], [0.18, 1.7, 0.0], [2.52, 1.83, 9.95], [9.32, 7.42, 4.92], [4.61, 0.21, 7.64], [2.15, 3.78, 2.45], [2.69, 5.56, 7.74], [8.59, 8.11, 2.29], [10.11, 6.2, 1.35], [8.62, 2.45, 9.81], [7.38, 5.86, 1.64], [4.6, 9.1, 5.74], [7.73, 4.87, 7.53], [9.97, 0.09, 8.59], [3.84, 1.33, 5.28], [6.14, 7.54, 4.19], [0.49, 5.78, 3.8], [7.5, 4.59, 4.18], [5.28, 6.45, 7.13], [9.71, 4.68, 5.83], [4.0, 8.61, 3.26], [8.02, 10.34, 6.9], [1.12, 10.07, 9.81], [9.12, 2.45, 7.14], [1.1, 7.61, 8.63], [8.85, 3.78, 1.66], [10.68, 10.66, 5.82], [10.3, 9.5, 3.58], [1.02, 2.11, 4.84], [6.89, 1.65, 5.71], [1.6, 1.13, 2.46], [10.29, 10.01, 0.92], [7.62, 7.42, 7.98], [9.78, 1.03, 2.55], [6.12, 5.8, 9.58], [4.12, 1.6, 2.12], [2.97, 4.14, 4.83], [1.8, 0.22, 7.57], [2.15, 10.33, 4.24], [8.84, 5.23, 10.37], [6.6, 9.72, 2.03], [0.8, 2.9, 7.96], [10.23, 5.86, 8.24], [2.6, 9.8, 1.56], [7.87, 0.68, 0.89], [0.98, 7.87, 0.31], [3.37, 7.17, 9.85], [5.15, 7.42, 0.91], [8.03, 10.69, 4.15], [7.24, 10.55, 9.38], [5.47, 8.36, 8.98], [3.73, 6.58, 4.82], [5.64, 3.86, 5.93], [3.02, 6.1, 1.5]], "Si": [[8.79, 5.3, 1.07], [7.76, 1.34, 4.35], [2.22, 6.53, 8.93], [0.1, 9.17, 10.75], [4.65, 7.93, 4.66], [2.5, 9.24, 3.12], [6.1, 6.97, 8.41]]}}, "density": {"method": "The volume that VASP's r²SCAN+rVV10 gave after the learned potential's quench.", "known_error": "It was 4% from the measured density (root mean square) in 45 oxide glasses and dense films.", "g_per_cm3": 7.33}, "thermal_conductivity": {"method": "Calculated by the harmonic theory of Allen and Feldman, in r²SCAN+rVV10 without spin, by our plane-wave PAW DFT code. That relaxed the cell's atoms again at its volume, to 0.003 eV/Å, and found its force constants by perturbation theory, at 500 eV and Γ. They were interpolated to 4×4×4 wavevectors, with the long-ranged forces of the Born charges. A mode's diffusivity sums its couplings to the others by the heat flux, and we gave that sum's delta function a Gaussian's standard deviation of 1.2 meV, which is four spacings of the lower half of the modes. The modes have Bose–Einstein statistics, and the structure is frozen at every temperature. Anharmonicity, the long free paths of sound waves, any electrons' heat and a film's interfaces are left out.", "known_error": "It usually reads low, and it failed its check on films. For about 55 bulk oxide glasses at room temperature, it gave a median 0.8 of the measured value, and 0.65 to 1.1 for eight in ten. About a quarter of those were measured as diffusivities, which we multiplied by our own heat capacities. For 19 oxide and nitride films the median was 0.8 too, but that range was 0.5 to 1.6, and it predicted the changes between one laboratory's films no better than assuming none. In–Zn and In–Ga–Zn oxides read 0.45 to 0.75, and no oxide of Hf or Zr could be checked. Other temperatures are nearly unchecked, and the cold values can be much lower still, as Si₃N₄'s was at 100 K.", "cautions": ["Some of these results are doubtful; see the notes after them."], "at_300_k_w_per_m_k": 0.686, "along_x_y_and_z_at_300_k_w_per_m_k": [0.686, 0.707, 0.666], "by_temperature_w_per_m_k": {"100 K": 0.358, "150 K": 0.481, "200 K": 0.572, "250 K": 0.638, "300 K": 0.686, "400 K": 0.747, "500 K": 0.782, "600 K": 0.804}, "notes_on_the_results": {"cautions": ["In this cell, some interpolated modes away from Γ are imaginary, and are left out."]}}, "dielectric_response": {"method": "Perturbation theory in r²SCAN+rVV10 by our DFT code, on a shifted 2×2×2 mesh, with the ions' part from the harmonic modes at Γ. One soft mode can dominate that part in a cell.", "known_error": "These weren't themselves checked against measurements. In 356 oxide cells both constants were a median 2% above those of a method in VASP, whose static constant erred by about 25% against measured oxides. That one was 1.6 to 1.8 times too high for five of nine films with much La or Zr, and only 0.4 to 0.6 of the four highest measured constants, those of Nb₂O₅, SrTa₂O₆, LaLuO₃ and a bismuth borate.", "electronic_dielectric_constant": 3.67, "static_dielectric_constant": 12.7, "mean_born_charges_e": {"Hf": 4.78, "Mg": 2.2, "O": -2.24, "Si": 3.44}}, "run_times": ["r²SCAN+rVV10 relaxation, perturbation theory with a field and Allen–Feldman sums in our DFT code (100 atoms): 897 s on 16 vCPUs (AMD EPYC)."]}